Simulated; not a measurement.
{"formula": "MgHg3Te4", "space_group": "I-42m", "property": "piezoelectric response", "method": {"name": "r²SCAN+rVV10, from the Berry phases and stresses of strained cells, the Born charges and the vibrations at Γ, at 0 K, with the response to a field in r²SCAN", "program": "dft", "known_error": "In our tests of r²SCAN on three crystals like wurtzite, d₃₃ was 2 to 20% from the measured one, and a soft crystal's coefficients, or those whose electrons' and atoms' parts largely cancel, can be much further off."}, "notes": ["The coefficients are the independent ones of one domain, in Voigt's notation, with x along a and y in the plane of a and b. e is for a held strain, and d for a free crystal. Both change sign in the inverted crystal.", "The remaining notes are on the crystal's structure and ground state.", "The ground state's two gaps alone don't show whether spin–orbit coupling has inverted the bands.", "With spin–orbit coupling a gap in r²SCAN+rVV10 is usually too narrow, unless the bands are inverted, so it needn't be nearer the real one than the gap without."], "caution": "Some of these results are doubtful; see the notes after them.", "structure": {"cell": {"a": 6.502, "c": 13.008}, "sites": [["Mg", "2a", 0, 0, 0], ["Hg", "2b", 0, 0, 0.5], ["Hg", "4d", 0, 0.5, 0.25], ["Te", "8i", 0.2471, 0.2471, 0.1236]], "relaxed_in": "r²SCAN+rVV10", "starting_structure": "a calculated one from the Alexandria database"}, "values": {"largest_longitudinal_e_C_per_m2": 0.1, "largest_longitudinal_d_pC_per_N": 2.7, "largest_shear_d_pC_per_N": 4.8, "size_of_hydrostatic_d_pC_per_N": 0.0, "largest_longitudinal_g_mV_m_per_N": 17.5, "largest_thickness_coupling_k2_percent": 0.1, "largest_shear_thickness_coupling_k2_percent": 0.3, "largest_clamped_film_e31f_C_per_m2": 0.1, "largest_harvesting_figure_GPa": 0.06, "e_C_per_m2": {"e14": 0.09, "e36": 0.09}, "d_pC_per_N": {"d14": 4.7, "d36": 4.8}, "elastic_constants_GPa": {"C11": 51.7, "C12": 37.2, "C13": 37.0, "C33": 51.9, "C44": 19.0, "C66": 19.1}}, "ground_state": {"method": "r²SCAN+rVV10", "program": "dft", "energy_above_hull_meV_per_atom": 13, "magnetic_order": "none"}, "notes_on_the_results": {"notes": ["The longitudinal e is largest in size along (x, y, z) = (0.58, 0.58, 0.58), at +0.10 C/m². Of that, −0.89 comes from the electrons with the atoms held, and +0.99 from the atoms' shifts.", "A plate's most nearly longitudinal thickness vibration has a coupling k² of up to 0.1%, with the plate's normal along (x, y, z) = (0.58, 0.58, 0.58). Along it, the static permittivity with the cell held is 17.5, and the stiffness against stretching is 67 GPa. A shear thickness vibration's k² is up to 0.3%, with the normal along (x, y, z) = (0.70, 0.00, 0.71). Its motion is along (x, y, z) = (0.00, 1.00, 0.00), with an e of 0.09 C/m² in size and a stiffness at zero field of 19.0 GPa. The static permittivity along that normal is 17.4.", "In a film that its substrate holds in the plane, the transverse coefficient e₃₁,f, which is the charge on its faces for a stretch in the plane, is up to 0.10 C/m² in size, with the film's normal along (x, y, z) = (0.58, 0.58, 0.58). With that normal, e₃₁,f is −0.10 C/m² for any stretch in the plane. Of the −0.10, +0.83 comes from the electrons with the atoms held, and −0.93 from the atoms' shifts. The harvesting figure e₃₁,f²/ε is up to 0.06 GPa, with the normal along (x, y, z) = (0.58, 0.58, 0.58), where the film's relative permittivity is 17.5.", "In size, the largest longitudinal d is 2.7 pC/N, along (x, y, z) = (0.58, 0.58, 0.58). The largest voltage coefficient g of a plate with electrodes on its faces, which is d over the free crystal's permittivity, both along its normal, is 17.5 mV m/N, along (x, y, z) = (0.58, 0.58, 0.58). The largest shear coefficient of any cut is 4.8 pC/N in size, with the field along c, and the shear in the plane normal to the field. The crystal isn't polar, so an equal pressure on all sides gives no polarisation.", "The electrons' and the atoms' parts largely cancel, so e and the figures that follow from it are rough.", "A run warned that its k-mesh is coarse for the Berry phase, since the states at two neighbouring points overlap by only 0.76. So e and the figures that follow from it may be off, by an amount that we haven't tested.", "The lowest vibration at Γ, at 16 cm⁻¹, is too near zero to tell whether the crystal would distort.", "Spin–orbit coupling more than halves the gap in r²SCAN+rVV10, so these values, which leave it out, may be far off.", "The remaining notes are on the crystal's structure and ground state.", "In r²SCAN+rVV10, a gap as narrow as this crystal's is often half the real one, or less."]}, "run_times": {"this_property": ["r²SCAN+rVV10 finite-difference Γ-point phonons with their ground state (8 atoms, 147 k-points): 73 s on 16 vCPUs (AMD EPYC).", "r²SCAN DFPT permittivity and Born charges with their ground state (8 atoms, 147 k-points, further k-points of its own for the field's response): 70 s on 16 vCPUs (AMD EPYC).", "r²SCAN+rVV10 single point with Berry-phase polarisation (8 atoms, 7×7×7 k-mesh): 23 s on 4 vCPUs (AMD EPYC).", "r²SCAN+rVV10 single point with Berry-phase polarisation, 4 runs (8 atoms, 7×7×7 k-mesh): 15 to 26 s each on 16 vCPUs (AMD EPYC), summing to 79 s.", "Together these used 61 vCPU-minutes."]}}